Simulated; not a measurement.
{"material": "amorphous Al₇₃Si₂₇ oxide", "family": "amorphous high-κ oxides", "design": {"base": "Al", "second": "Si", "second_percent": 27, "third": null, "third_percent": 0, "fourth": null, "fourth_percent": 0, "nitrogen": 0}, "nominal_atomic_percent": {"Al": 27.7, "O": 62.05, "Si": 10.25}, "method": "One cell of this glass, which learned potentials quenched from the melt and DFT then relaxed. One cell's values scatter about the glass's. Springs kept the hot anions from pairing. So fast a quench leaves more disorder than a real glass has, and the composition may really crystallise or unmix. VASP then calculated the cells in r²SCAN+rVV10 at one k-point, without spin. A cell counts as relaxed if no force is over 0.15 eV/Å. A learned potential proposes how the ions follow a strain or a field, and directions in which it slides are pinned. That can leave one cell's modulus a fifth too high. The moduli are Voigt's averages, an upper bound. Neighbours are counted within 1.32 times the cation's usual distance to its three nearest anions, and their means are over the cations. The mean bond length averages each kind of bond's median. The formation energy is from the elements' crystals and molecules, whose runs had their own cutoff and k-meshes, with no correction. The electrons' responses are plain r²SCAN's. The spectrum is of independent electrons on a finer mesh, with the empty bands raised by HSE06's shift. Tauc's line is fitted where α is 30,000 to 200,000 per cm, and no gap is given where it ends well below the cells' lowest transitions. The index is at 633 nm, from ε∞ in a finite field, with that spectrum's dispersion.", "check_against_measurements": {"summary": "Against measurements on dense films and bulk glasses of oxides and oxynitrides, this method's mean error, and its root-mean-square error in a change, were: density 1% low and 5% (45 cases); Young's modulus 18% low and 21% (29 cases); index 1% high and 3% (34 cases); dielectric constant κ 3% low and 37% (76 cases); Tauc gap 13% low and 23% (31 cases, and 1 with no value). Over amorphous materials of all sorts, they were 1% high and 2% for 50 bond lengths, and 1% high and 13% for 53 coordination numbers. No formation energy or thermal conductivity was compared.", "properties": {"density": {"bar": "met", "least_change_taken_as_resolved": "12%"}, "Young's modulus": {"bar": "missed, with an error in a change of 21% (23% among films), against a bar of 11% and 64% for predicting no change", "least_change_taken_as_resolved": "26%"}, "refractive index": {"bar": "missed, with an error in a change of 4.1% among films, against a bar of 3.5% and 19% for predicting no change", "least_change_taken_as_resolved": "7%"}, "dielectric constant κ": {"bar": "missed, with an error in a change of 37% (45% among films), against a bar of 15% and 90% for predicting no change", "least_change_taken_as_resolved": "57%"}, "Tauc gap": {"bar": "missed, with an error in a change of 23%, against a bar of 9% and 39% for predicting no change", "least_change_taken_as_resolved": "26%"}, "mean bond length": {"bar": "missed, with an error in a change of 2.7% among films, against a bar of 2% and 22% for predicting no change", "least_change_taken_as_resolved": "4%"}, "mean coordination number": {"bar": "missed, with an error in a change of 13% (15% among films), against a bar of 10% and 69% for predicting no change", "least_change_taken_as_resolved": "17%"}}}, "atoms_in_the_cell": {"Al": 28, "O": 62, "Si": 10}, "density_g_per_cm3": 2.99, "youngs_modulus_gpa": 129.682, "mean_coordination": 4.395, "mean_bond_length_angstrom": 1.768, "formation_energy_ev_per_atom": -3.129, "bulk_modulus_gpa": 88.655, "shear_modulus_gpa": 51.616, "failures": [], "structure_from_the_learned_potential": {"cubic_cell_side_angstrom": 10.428, "positions_angstrom": {"Al": [[1.401, 2.141, 5.399], [3.198, 4.572, 4.956], [7.792, 5.544, 4.911], [3.465, 8.058, 1.343], [10.378, 9.901, 4.329], [5.023, 1.243, 8.593], [6.449, 3.743, 10.302], [1.779, 0.258, 2.574], [4.126, 2.28, 0.656], [4.242, 1.765, 3.929], [7.259, 5.716, 1.864], [7.896, 3.154, 7.417], [2.226, 0.194, 10.244], [7.279, 5.712, 8.157], [0.268, 4.81, 5.547], [1.746, 4.212, 8.356], [4.203, 8.718, 8.619], [10.166, 5.333, 2.587], [5.473, 4.045, 2.961], [1.289, 3.107, 0.574], [10.395, 8.953, 9.303], [7.154, 9.251, 7.752], [1.279, 7.312, 4.128], [2.758, 4.851, 1.978], [9.479, 4.787, 10.049], [0.396, 8.358, 1.414], [2.238, 6.539, 9.951], [0.346, 1.582, 8.332]], "O": [[5.267, 2.651, 9.707], [10.147, 8.378, 7.737], [9.881, 3.105, 0.355], [8.237, 10.001, 8.952], [5.419, 0.904, 4.963], [0.41, 6.979, 2.545], [7.742, 4.106, 9.116], [7.105, 9.309, 3.386], [4.13, 5.121, 6.293], [7.665, 7.455, 7.625], [0.315, 8.391, 5.031], [9.094, 0.535, 4.739], [2.723, 6.417, 1.259], [1.532, 2.634, 9.165], [7.613, 4.797, 6.612], [3.898, 4.877, 3.3], [8.979, 6.136, 8.983], [0.26, 9.67, 2.591], [0.961, 7.743, 10.149], [5.887, 4.81, 1.18], [7.207, 7.37, 1.615], [3.87, 0.797, 10.139], [8.915, 5.298, 1.289], [2.953, 5.55, 8.572], [9.087, 2.498, 2.873], [3.497, 0.175, 3.377], [6.827, 9.782, 0.792], [5.573, 9.875, 8.435], [0.595, 0.174, 9.418], [7.329, 7.189, 4.947], [3.04, 3.687, 0.666], [2.716, 9.706, 8.406], [7.761, 2.592, 5.287], [1.788, 1.443, 1.208], [9.997, 5.985, 6.642], [1.669, 5.613, 4.676], [4.412, 7.51, 7.413], [3.811, 1.389, 7.34], [1.073, 4.256, 2.11], [9.019, 0.777, 0.845], [6.343, 2.194, 7.24], [9.367, 8.777, 0.373], [1.462, 3.909, 6.654], [5.385, 3.276, 4.66], [5.607, 5.49, 8.56], [3.682, 7.804, 9.996], [4.907, 8.573, 2.046], [2.214, 9.378, 1.184], [1.175, 0.834, 4.19], [10.291, 2.991, 5.088], [0.86, 5.024, 9.744], [2.882, 2.782, 4.678], [5.081, 8.582, 4.774], [1.305, 1.039, 6.869], [7.187, 9.581, 6.084], [7.327, 2.74, 0.991], [9.45, 5.24, 4.218], [3.003, 9.737, 5.785], [4.753, 2.44, 2.324], [2.758, 8.148, 3.611], [6.935, 4.978, 3.442], [9.37, 2.382, 7.803]], "Si": [[9.075, 2.08, 4.439], [9.334, 7.037, 7.619], [3.694, 9.251, 4.384], [6.712, 8.675, 4.851], [6.178, 2.16, 5.575], [4.328, 5.93, 7.647], [2.749, 0.225, 7.07], [6.484, 8.735, 2.001], [8.79, 2.282, 1.297], [8.271, 9.981, 0.147]]}}, "structure_relaxed_by_dft": {"cubic_cell_side_angstrom": 10.404, "positions_angstrom": {"Al": [[1.402, 2.149, 5.403], [3.207, 4.558, 4.942], [7.781, 5.535, 4.897], [3.445, 8.037, 1.365], [10.36, 9.876, 4.33], [5.014, 1.249, 8.564], [6.42, 3.758, 10.255], [1.763, 0.262, 2.572], [4.118, 2.274, 0.647], [4.232, 1.76, 3.913], [7.239, 5.712, 1.854], [7.883, 3.151, 7.384], [2.221, 0.182, 10.224], [7.267, 5.705, 8.138], [0.275, 4.79, 5.537], [1.741, 4.199, 8.337], [4.203, 8.698, 8.612], [10.134, 5.314, 2.577], [5.467, 4.035, 2.946], [1.28, 3.095, 0.572], [10.366, 8.933, 9.279], [7.14, 9.236, 7.738], [1.278, 7.285, 4.12], [2.745, 4.837, 1.978], [9.45, 4.775, 10.017], [0.395, 8.335, 1.414], [2.236, 6.525, 9.927], [0.346, 1.571, 8.315]], "O": [[5.242, 2.657, 9.67], [10.13, 8.373, 7.707], [9.854, 3.1, 0.35], [8.231, 9.978, 8.931], [5.404, 0.886, 4.945], [0.408, 6.954, 2.542], [7.736, 4.106, 9.09], [7.096, 9.31, 3.376], [4.139, 5.099, 6.283], [7.641, 7.448, 7.605], [0.324, 8.365, 5.028], [9.07, 0.528, 4.73], [2.713, 6.398, 1.259], [1.531, 2.623, 9.145], [7.591, 4.796, 6.587], [3.895, 4.868, 3.289], [8.958, 6.138, 8.965], [0.254, 9.643, 2.595], [0.956, 7.726, 10.12], [5.865, 4.811, 1.17], [7.18, 7.367, 1.606], [3.861, 0.793, 10.114], [8.888, 5.285, 1.282], [2.944, 5.538, 8.551], [9.042, 2.509, 2.869], [3.481, 0.174, 3.366], [6.799, 9.78, 0.782], [5.567, 9.857, 8.422], [0.596, 0.173, 9.402], [7.336, 7.184, 4.928], [3.03, 3.679, 0.664], [2.709, 9.67, 8.39], [7.745, 2.583, 5.3], [1.774, 1.441, 1.207], [9.997, 5.954, 6.645], [1.679, 5.593, 4.667], [4.42, 7.49, 7.407], [3.796, 1.378, 7.315], [1.064, 4.24, 2.105], [9.001, 0.774, 0.864], [6.322, 2.183, 7.235], [9.344, 8.757, 0.38], [1.472, 3.875, 6.635], [5.376, 3.259, 4.643], [5.6, 5.463, 8.563], [3.684, 7.788, 9.99], [4.884, 8.58, 2.056], [2.2, 9.355, 1.187], [1.171, 0.84, 4.189], [10.266, 2.988, 5.078], [0.853, 5.011, 9.718], [2.878, 2.777, 4.659], [5.075, 8.543, 4.76], [1.295, 1.023, 6.852], [7.171, 9.574, 6.074], [7.291, 2.738, 0.962], [9.435, 5.229, 4.212], [2.998, 9.692, 5.767], [4.747, 2.432, 2.311], [2.756, 8.114, 3.58], [6.923, 4.968, 3.432], [9.351, 2.378, 7.789]], "Si": [[9.052, 2.075, 4.432], [9.318, 7.029, 7.594], [3.692, 9.222, 4.359], [6.706, 8.664, 4.838], [6.16, 2.142, 5.568], [4.324, 5.909, 7.64], [2.737, 0.207, 7.047], [6.461, 8.735, 1.995], [8.755, 2.286, 1.291], [8.253, 9.964, 0.152]]}}, "run_times": ["melt and quench on the learned potential PET-MAD-S 1.6 (with VASP's single points, to correct its pressure), 6 runs (100 to 103 atoms): 4,038 to 7,303 s each on 4 vCPUs (AMD EPYC, Intel Xeon).", "r²SCAN+rVV10 relaxation in VASP, 6 runs (100 to 103 atoms): 165 to 391 s each on 16 vCPUs (AMD EPYC, Intel Xeon).", "r²SCAN response to a field in VASP, 4 runs (100 to 103 atoms): 762 to 1,053 s each on 16 vCPUs (AMD EPYC).", "r²SCAN response to a field in VASP (again, by damped steps, as the Born charges had missed their sum rule) (100 atoms): 676 s on 16 vCPUs (Intel Xeon).", "r²SCAN+rVV10 force constants in VASP, 4 runs (100 to 103 atoms): 346 to 678 s each on 16 vCPUs (AMD EPYC, Intel Xeon).", "r²SCAN+rVV10 elastic constants in VASP, 6 runs (100 to 103 atoms): 517 to 899 s each on 16 vCPUs (AMD EPYC, Intel Xeon).", "HSE06 levels in VASP, 4 runs (100 to 103 atoms): 101 to 207 s each on 16 vCPUs (AMD EPYC, Intel Xeon).", "r²SCAN optical spectrum in VASP, 4 runs (100 to 103 atoms): 263 to 502 s each on 16 vCPUs (AMD EPYC, Intel Xeon)."]}